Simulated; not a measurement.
{"series": "Wet etching of Ti(OOH)(OH)₂–NHTi(OH)₃, with 3 further water molecules", "what_changes": "the etchant", "about": "These values are gathered from the members' own records, and the series may have further members that aren't given here. A pair of members is compared in the methods that have both. The methods disagree on it if two put it in opposite orders, each by more than any stated margin, and it's otherwise too close to tell if one is within that margin. Signs are counted likewise. A percentage is null where the mean size is within the margin. Agreement between methods doesn't show that they're right.", "quantities": [{"quantity": "the free-energy barrier at 25 °C, in kJ/mol, as the largest rise from the separate reactants, their complex or an intermediate", "methods_and_checks": ["Each cluster is a free molecule, whose name gives the bond that breaks after a dash, or as atoms 1 and 2 of its SMILES, and one step's rate isn't a film's etch rate. The functionals' values are def2-TZVPD single points by PySCF 2.15.1, in SMD water unless another continuum is named, on B3LYP-D4's structures, which a learned potential proposed, and with B3LYP-D4's vibrations. Any CCSD(T) is Psi4 1.11's DLPNO, with MP2's correction to the basis limit and ωB97M-V's solvation. The separate reactants are the cluster alone, and the etchant with its waters, each at 1 mol/L but for water, which is pure. Every method's barrier is along the path whose top is the lowest found by ωB97M-V, though it may start from a minimum beside that path, and every method's highest free energy is on that same path, which needn't be the lowest by the other methods. These calculations missed their check against measurements. ωB97M-V's barriers are 13 kJ/mol (17%) off on average for molecules in water, and order 49 of 53 clearly different pairs rightly, but its differences are about as far off as the measured ones are large. Against films' etch rates it's 27 kJ/mol (30%) off for Si, Ge and their compounds, and 44 (54%) too low for metals' oxides. It orders only 24 of 35 clear pairs of films rightly, and wrongly makes nitride faster than silica in dilute HF, and Ge slower than Si in H₂O₂.", "A metal starts with at most four neighbours here, fewer than it has in many solids, and so may react far more easily than its film. Its levels include its uptake of water, which is taken to be fast, so they aren't like for like with a nonmetal's. It can take up only the case's own few waters, which it shares with any second metal, so it may still have too few.", {"for": ["H₃O⁺ (hydrolysis)"], "about": "Water's own path also runs in such a bath, so a barrier above water's doesn't mean that this etchant slows the step."}, {"for": ["HF with H₃O⁺", "HCl"], "about": "The etchant's parts start together, and the cost of bringing them together from a dilute bath is left out."}], "members": [{"member": "water", "note": "Hydrolysis. The cluster's form has NH₂(Ti)(Ti) and O(Ti) in place of the named form's NH(Ti)(Ti) and OH(Ti), since none was found that is clearly lower by ωB97M-V.", "ωB97M-V": 26.4, "PBE0-D3(BJ)": 16.4, "r²SCAN-D4": 15.7, "LC-ωPBE-D3(BJ)": 31.1, "ωB97M-V in C-PCM": 23.8}, {"member": "H₃O⁺ (hydrolysis)", "note": "Hydrolysis. The cluster's form has NH₂(Ti)(Ti) and O(Ti) in place of the named form's NH(Ti)(Ti) and OH(Ti), since none was found that is clearly lower by ωB97M-V.", "ωB97M-V": 23.5, "PBE0-D3(BJ)": 21.7, "r²SCAN-D4": 17.6, "LC-ωPBE-D3(BJ)": 32.0, "ωB97M-V in C-PCM": 15.9}, {"member": "HF", "note": "Binding first. The cluster's form has NH₂(Ti)(Ti) and O(Ti) in place of the named form's NH(Ti)(Ti) and OH(Ti), since none was found that is clearly lower by ωB97M-V.", "ωB97M-V": 24.0, "PBE0-D3(BJ)": 22.2, "r²SCAN-D4": 14.3, "LC-ωPBE-D3(BJ)": 26.6, "ωB97M-V in C-PCM": 16.8}, {"member": "F⁻", "note": "Binding first. The cluster's form has NH₂(Ti)(Ti) and O(Ti) in place of the named form's NH(Ti)(Ti) and OH(Ti), since none was found that is clearly lower by ωB97M-V.", "ωB97M-V": 21.1, "PBE0-D3(BJ)": 41.1, "r²SCAN-D4": 19.8, "LC-ωPBE-D3(BJ)": 32.0, "ωB97M-V in C-PCM": 19.8}, {"member": "HF₂⁻", "note": "Binding first. The cluster's form has NH₂(Ti)(Ti) and O(Ti) in place of the named form's NH(Ti)(Ti) and OH(Ti), since none was found that is clearly lower by ωB97M-V. Its record lists a doubt.", "ωB97M-V": 24.1, "PBE0-D3(BJ)": 22.2, "r²SCAN-D4": 14.2, "LC-ωPBE-D3(BJ)": 27.3, "ωB97M-V in C-PCM": 16.3}, {"member": "HF with H₃O⁺", "note": "Binding first. Its zero leaves out the coming together of HF and H₃O⁺ from a dilute bath, whose free energy is +21 kJ/mol by ωB97M-V at 1 mol/L, from three waters round each. The cluster's form has NH₂(Ti)(Ti) and O(Ti) in place of the named form's NH(Ti)(Ti) and OH(Ti), since none was found that is clearly lower by ωB97M-V.", "ωB97M-V": 31.9, "PBE0-D3(BJ)": 31.5, "r²SCAN-D4": 33.4, "LC-ωPBE-D3(BJ)": 36.0, "ωB97M-V in C-PCM": 32.7}, {"member": "H₃PO₄", "note": "Binding first. The cluster's form has NH₂(Ti)(Ti) and O(Ti) in place of the named form's NH(Ti)(Ti) and OH(Ti), since none was found that is clearly lower by ωB97M-V.", "ωB97M-V": 31.2, "PBE0-D3(BJ)": 34.3, "r²SCAN-D4": 47.4, "LC-ωPBE-D3(BJ)": 39.0, "ωB97M-V in C-PCM": 39.6}, {"member": "HCl", "note": "Binding first. Its zero leaves out the coming together of Cl⁻ and H₃O⁺ from a dilute bath, whose free energy is +22 kJ/mol by ωB97M-V at 1 mol/L, from three waters round each. The cluster's form has NH₂(Ti)(Ti) and O(Ti) in place of the named form's NH(Ti)(Ti) and OH(Ti), since none was found that is clearly lower by ωB97M-V. Its record lists a doubt.", "ωB97M-V": 60.9, "PBE0-D3(BJ)": 61.8, "r²SCAN-D4": 64.1, "LC-ωPBE-D3(BJ)": 61.2, "ωB97M-V in C-PCM": 65.1}, {"member": "HO₂⁻, keeping its O–O bond", "note": "Binding first. The cluster's form has NH₂(Ti)(Ti) and O(Ti) in place of the named form's NH(Ti)(Ti) and OH(Ti), since none was found that is clearly lower by ωB97M-V.", "ωB97M-V": 35.7, "PBE0-D3(BJ)": 44.9, "r²SCAN-D4": 37.7, "LC-ωPBE-D3(BJ)": 47.3, "ωB97M-V in C-PCM": 33.4}, {"member": "H₂O₂, keeping its O–O bond", "note": "Binding first. The cluster's form has NH₂(Ti)(Ti) and O(Ti) in place of the named form's NH(Ti)(Ti) and OH(Ti), since none was found that is clearly lower by ωB97M-V. Its record lists a doubt.", "ωB97M-V": 49.4, "PBE0-D3(BJ)": 46.7, "r²SCAN-D4": 39.8, "LC-ωPBE-D3(BJ)": 55.8, "ωB97M-V in C-PCM": 55.9}], "agreement": {"margin": 4.0, "all methods": {"on_each_member's_sign": {"agree": 10, "disagree": 0}, "on_each_pair's_order": {"agree": 26, "disagree": 8, "too_close_to_tell": 11}}, "PBE0-D3(BJ) against ωB97M-V": {"on_each_member's_sign": {"agree": 10, "disagree": 0}, "on_each_pair's_order": {"agree": 29, "disagree": 3, "too_close_to_tell": 13}, "mean_difference": 1.46, "mean_absolute_difference_as_percent_of_the_mean_size": 15.8, "mean_absolute_difference_in_changes_between_members_as_percent_of_their_mean_size": 61.9}, "r²SCAN-D4 against ωB97M-V": {"on_each_member's_sign": {"agree": 10, "disagree": 0}, "on_each_pair's_order": {"agree": 30, "disagree": 3, "too_close_to_tell": 12}, "mean_difference": -2.42, "mean_absolute_difference_as_percent_of_the_mean_size": 21.3, "mean_absolute_difference_in_changes_between_members_as_percent_of_their_mean_size": 68.7}, "LC-ωPBE-D3(BJ) against ωB97M-V": {"on_each_member's_sign": {"agree": 10, "disagree": 0}, "on_each_pair's_order": {"agree": 31, "disagree": 0, "too_close_to_tell": 14}, "mean_difference": 6.01, "mean_absolute_difference_as_percent_of_the_mean_size": 18.3, "mean_absolute_difference_in_changes_between_members_as_percent_of_their_mean_size": 31.8}, "ωB97M-V in C-PCM against ωB97M-V": {"on_each_member's_sign": {"agree": 10, "disagree": 0}, "on_each_pair's_order": {"agree": 32, "disagree": 1, "too_close_to_tell": 12}, "mean_difference": -0.89, "mean_absolute_difference_as_percent_of_the_mean_size": 14.8, "mean_absolute_difference_in_changes_between_members_as_percent_of_their_mean_size": 49.9}}}, {"quantity": "the path's highest free energy above the separate reactants at 25 °C, in kJ/mol", "methods_and_checks": ["Each cluster is a free molecule, whose name gives the bond that breaks after a dash, or as atoms 1 and 2 of its SMILES, and one step's rate isn't a film's etch rate. The functionals' values are def2-TZVPD single points by PySCF 2.15.1, in SMD water unless another continuum is named, on B3LYP-D4's structures, which a learned potential proposed, and with B3LYP-D4's vibrations. Any CCSD(T) is Psi4 1.11's DLPNO, with MP2's correction to the basis limit and ωB97M-V's solvation. The separate reactants are the cluster alone, and the etchant with its waters, each at 1 mol/L but for water, which is pure. Every method's barrier is along the path whose top is the lowest found by ωB97M-V, though it may start from a minimum beside that path, and every method's highest free energy is on that same path, which needn't be the lowest by the other methods. These calculations missed their check against measurements. ωB97M-V's barriers are 13 kJ/mol (17%) off on average for molecules in water, and order 49 of 53 clearly different pairs rightly, but its differences are about as far off as the measured ones are large. Against films' etch rates it's 27 kJ/mol (30%) off for Si, Ge and their compounds, and 44 (54%) too low for metals' oxides. It orders only 24 of 35 clear pairs of films rightly, and wrongly makes nitride faster than silica in dilute HF, and Ge slower than Si in H₂O₂.", "A metal starts with at most four neighbours here, fewer than it has in many solids, and so may react far more easily than its film. Its levels include its uptake of water, which is taken to be fast, so they aren't like for like with a nonmetal's. It can take up only the case's own few waters, which it shares with any second metal, so it may still have too few.", {"for": ["H₃O⁺ (hydrolysis)"], "about": "Water's own path also runs in such a bath, so a barrier above water's doesn't mean that this etchant slows the step."}, {"for": ["HF with H₃O⁺", "HCl"], "about": "The etchant's parts start together, and the cost of bringing them together from a dilute bath is left out."}], "members": [{"member": "water", "ωB97M-V": 8.6, "PBE0-D3(BJ)": 16.4, "r²SCAN-D4": 3.0, "LC-ωPBE-D3(BJ)": 19.2, "ωB97M-V in C-PCM": 0.8}, {"member": "H₃O⁺ (hydrolysis)", "ωB97M-V": -13.0, "PBE0-D3(BJ)": 6.7, "r²SCAN-D4": -6.7, "LC-ωPBE-D3(BJ)": 2.8, "ωB97M-V in C-PCM": -29.8}, {"member": "HF", "ωB97M-V": -7.1, "PBE0-D3(BJ)": 12.7, "r²SCAN-D4": -3.7, "LC-ωPBE-D3(BJ)": -0.2, "ωB97M-V in C-PCM": -11.0}, {"member": "F⁻", "ωB97M-V": 15.2, "PBE0-D3(BJ)": 41.1, "r²SCAN-D4": 19.8, "LC-ωPBE-D3(BJ)": 32.0, "ωB97M-V in C-PCM": 8.6}, {"member": "HF₂⁻", "ωB97M-V": 8.4, "PBE0-D3(BJ)": 22.2, "r²SCAN-D4": 3.3, "LC-ωPBE-D3(BJ)": 15.7, "ωB97M-V in C-PCM": -10.2}, {"member": "HF with H₃O⁺", "ωB97M-V": -29.8, "PBE0-D3(BJ)": -4.8, "r²SCAN-D4": -11.1, "LC-ωPBE-D3(BJ)": -20.8, "ωB97M-V in C-PCM": -32.0}, {"member": "H₃PO₄", "ωB97M-V": -15.5, "PBE0-D3(BJ)": 4.1, "r²SCAN-D4": 1.9, "LC-ωPBE-D3(BJ)": -12.7, "ωB97M-V in C-PCM": -11.5}, {"member": "HCl", "ωB97M-V": -3.1, "PBE0-D3(BJ)": 17.9, "r²SCAN-D4": 16.3, "LC-ωPBE-D3(BJ)": 3.2, "ωB97M-V in C-PCM": -9.7}, {"member": "HO₂⁻, keeping its O–O bond", "ωB97M-V": -20.2, "PBE0-D3(BJ)": -9.7, "r²SCAN-D4": -16.3, "LC-ωPBE-D3(BJ)": -16.6, "ωB97M-V in C-PCM": -24.7}, {"member": "H₂O₂, keeping its O–O bond", "ωB97M-V": 16.1, "PBE0-D3(BJ)": 39.2, "r²SCAN-D4": 25.1, "LC-ωPBE-D3(BJ)": 24.5, "ωB97M-V in C-PCM": 17.4}], "agreement": {"margin": 4.0, "all methods": {"on_each_member's_sign": {"agree": 4, "disagree": 5, "too_close_to_tell": 1}, "on_each_pair's_order": {"agree": 26, "disagree": 8, "too_close_to_tell": 11}}, "PBE0-D3(BJ) against ωB97M-V": {"on_each_member's_sign": {"agree": 6, "disagree": 3, "too_close_to_tell": 1}, "on_each_pair's_order": {"agree": 38, "disagree": 1, "too_close_to_tell": 6}, "mean_difference": 18.6, "mean_absolute_difference_as_percent_of_the_mean_size": 135.9, "mean_absolute_difference_in_changes_between_members_as_percent_of_their_mean_size": 37.1}, "r²SCAN-D4 against ωB97M-V": {"on_each_member's_sign": {"agree": 5, "disagree": 0, "too_close_to_tell": 5}, "on_each_pair's_order": {"agree": 33, "disagree": 4, "too_close_to_tell": 8}, "mean_difference": 7.2, "mean_absolute_difference_as_percent_of_the_mean_size": 68.2, "mean_absolute_difference_in_changes_between_members_as_percent_of_their_mean_size": 56.3}, "LC-ωPBE-D3(BJ) against ωB97M-V": {"on_each_member's_sign": {"agree": 7, "disagree": 0, "too_close_to_tell": 3}, "on_each_pair's_order": {"agree": 38, "disagree": 0, "too_close_to_tell": 7}, "mean_difference": 8.75, "mean_absolute_difference_as_percent_of_the_mean_size": 63.9, "mean_absolute_difference_in_changes_between_members_as_percent_of_their_mean_size": 28.3}, "ωB97M-V in C-PCM against ωB97M-V": {"on_each_member's_sign": {"agree": 7, "disagree": 1, "too_close_to_tell": 2}, "on_each_pair's_order": {"agree": 34, "disagree": 1, "too_close_to_tell": 10}, "mean_difference": -6.17, "mean_absolute_difference_as_percent_of_the_mean_size": 52.8, "mean_absolute_difference_in_changes_between_members_as_percent_of_their_mean_size": 43.3}}}, {"quantity": "the free energy of the whole reaction with the neutral reagent, between separate molecules with no explicit water at 25 °C, in kJ/mol", "methods_and_checks": ["Each cluster is a free molecule, whose name gives the bond that breaks after a dash, or as atoms 1 and 2 of its SMILES, and one step's rate isn't a film's etch rate. The functionals' values are def2-TZVPD single points by PySCF 2.15.1, in SMD water unless another continuum is named, on B3LYP-D4's structures, which a learned potential proposed, and with B3LYP-D4's vibrations. Any CCSD(T) is Psi4 1.11's DLPNO, with MP2's correction to the basis limit and ωB97M-V's solvation. The separate reactants are the cluster alone, and the etchant with its waters, each at 1 mol/L but for water, which is pure.", "Against eight measured equilibria, ωB97M-V's net reactions are 28 kJ/mol (109%) too favourable for the four in which HF replaces a borate's OH, and 6 (47%) off on average for the rest.", {"for": ["HF"], "about": "Against the NBS tables (Wagman et al., J. Phys. Chem. Ref. Data 11, Suppl. 2, 1982), ωB97M-V in SMD hydrates a lone HF 14 kJ/mol (43%) too weakly, and a water 4 kJ/mol (16%) too strongly, which by itself makes the side with HF too high."}], "members": [{"member": "water", "note": "The form of O[O][Ti]([OH])([OH])[NH][Ti]([OH])([OH])[OH] that is used has NH₂(Ti)(Ti) and O(Ti) in place of the named form's NH(Ti)(Ti) and OH(Ti), since none was found that is clearly lower by ωB97M-V. The form of [NH2][Ti]([OH])([OH])[OH] that is used has NH₃(Ti) and O(Ti) in place of the named form's NH₂(Ti) and OH(Ti), since none was found that is clearly lower by ωB97M-V.", "ωB97M-V": -48.9, "PBE0-D3(BJ)": -39.0, "r²SCAN-D4": -41.6, "LC-ωPBE-D3(BJ)": -44.3, "CCSD(T)": -53.8, "ωB97M-V in C-PCM": -49.7}, {"member": "HF", "note": "The form of O[O][Ti]([OH])([OH])[NH][Ti]([OH])([OH])[OH] that is used has NH₂(Ti)(Ti) and O(Ti) in place of the named form's NH(Ti)(Ti) and OH(Ti), since none was found that is clearly lower by ωB97M-V. The form of [NH2][Ti]([OH])([OH])[OH] that is used has NH₃(Ti) and O(Ti) in place of the named form's NH₂(Ti) and OH(Ti), since none was found that is clearly lower by ωB97M-V.", "ωB97M-V": -96.7, "PBE0-D3(BJ)": -86.2, "r²SCAN-D4": -92.2, "LC-ωPBE-D3(BJ)": -95.6, "CCSD(T)": -100.4, "ωB97M-V in C-PCM": -94.2}, {"member": "H₃PO₄", "note": "The form of O[O][Ti]([OH])([OH])[NH][Ti]([OH])([OH])[OH] that is used has NH₂(Ti)(Ti) and O(Ti) in place of the named form's NH(Ti)(Ti) and OH(Ti), since none was found that is clearly lower by ωB97M-V. The form of [NH2][Ti]([OH])([OH])[OH] that is used has NH₃(Ti) and O(Ti) in place of the named form's NH₂(Ti) and OH(Ti), since none was found that is clearly lower by ωB97M-V.", "ωB97M-V": -74.1, "PBE0-D3(BJ)": -68.4, "r²SCAN-D4": -70.2, "LC-ωPBE-D3(BJ)": -73.4, "CCSD(T)": -85.6, "ωB97M-V in C-PCM": -76.3}, {"member": "HCl", "note": "The form of O[O][Ti]([OH])([OH])[NH][Ti]([OH])([OH])[OH] that is used has NH₂(Ti)(Ti) and O(Ti) in place of the named form's NH(Ti)(Ti) and OH(Ti), since none was found that is clearly lower by ωB97M-V. The form of [NH2][Ti]([OH])([OH])[OH] that is used has NH₃(Ti) and O(Ti) in place of the named form's NH₂(Ti) and OH(Ti), since none was found that is clearly lower by ωB97M-V.", "ωB97M-V": -83.7, "PBE0-D3(BJ)": -79.9, "r²SCAN-D4": -80.9, "LC-ωPBE-D3(BJ)": -78.3, "CCSD(T)": -96.0, "ωB97M-V in C-PCM": -76.9}, {"member": "H₂O₂, keeping its O–O bond", "note": "The form of O[O][Ti]([OH])([OH])[NH][Ti]([OH])([OH])[OH] that is used has NH₂(Ti)(Ti) and O(Ti) in place of the named form's NH(Ti)(Ti) and OH(Ti), since none was found that is clearly lower by ωB97M-V. The form of [NH2][Ti]([OH])([OH])[OH] that is used has NH₃(Ti) and O(Ti) in place of the named form's NH₂(Ti) and OH(Ti), since none was found that is clearly lower by ωB97M-V.", "ωB97M-V": -57.4, "PBE0-D3(BJ)": -47.6, "r²SCAN-D4": -60.6, "LC-ωPBE-D3(BJ)": -50.3, "CCSD(T)": -68.7, "ωB97M-V in C-PCM": -57.0}], "agreement": {"margin": 4.0, "all methods": {"on_each_member's_sign": {"agree": 5, "disagree": 0}, "on_each_pair's_order": {"agree": 9, "disagree": 0, "too_close_to_tell": 1}}, "PBE0-D3(BJ) against ωB97M-V": {"on_each_member's_sign": {"agree": 5, "disagree": 0}, "on_each_pair's_order": {"agree": 10, "disagree": 0}, "mean_difference": 7.94, "mean_absolute_difference_as_percent_of_the_mean_size": 11.0, "mean_absolute_difference_in_changes_between_members_as_percent_of_their_mean_size": 14.4}, "r²SCAN-D4 against ωB97M-V": {"on_each_member's_sign": {"agree": 5, "disagree": 0}, "on_each_pair's_order": {"agree": 10, "disagree": 0}, "mean_difference": 3.06, "mean_absolute_difference_as_percent_of_the_mean_size": 6.0, "mean_absolute_difference_in_changes_between_members_as_percent_of_their_mean_size": 18.6}, "LC-ωPBE-D3(BJ) against ωB97M-V": {"on_each_member's_sign": {"agree": 5, "disagree": 0}, "on_each_pair's_order": {"agree": 10, "disagree": 0}, "mean_difference": 3.78, "mean_absolute_difference_as_percent_of_the_mean_size": 5.2, "mean_absolute_difference_in_changes_between_members_as_percent_of_their_mean_size": 14.0}, "CCSD(T) against ωB97M-V": {"on_each_member's_sign": {"agree": 5, "disagree": 0}, "on_each_pair's_order": {"agree": 10, "disagree": 0}, "mean_difference": -8.74, "mean_absolute_difference_as_percent_of_the_mean_size": 12.1, "mean_absolute_difference_in_changes_between_members_as_percent_of_their_mean_size": 19.5}, "ωB97M-V in C-PCM against ωB97M-V": {"on_each_member's_sign": {"agree": 5, "disagree": 0}, "on_each_pair's_order": {"agree": 9, "disagree": 0, "too_close_to_tell": 1}, "mean_difference": 1.34, "mean_absolute_difference_as_percent_of_the_mean_size": 3.5, "mean_absolute_difference_in_changes_between_members_as_percent_of_their_mean_size": 17.5}}}]}